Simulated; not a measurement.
{"formula": "LaSi2P6", "space_group": "Cmc2_1", "property": "point defect", "of": {"defect": "As on P's site", "site": ["P", "8b", 0.2053, 0.1233, 0.0386]}, "method": {"name": "HSE06 supercell at one k-point, with the atoms held where r²SCAN left them after a search in PBEsol, and corrected for its size", "program": "VASP 6.6.1, with our DFT code for the band gap and the permittivities, and pydefect 0.10.1 for the correction", "known_error": "This sort of defect wasn't checked systematically, but donors' levels deeper than 0.1 eV were 0.3 eV from measured ones on average, and anion vacancies' 0.5 eV."}, "notes": ["Charges from +2 to −2 were calculated, in a supercell of 72 atoms whose images lie 10.2 Å apart. There, at one mean-value k-point, away from Γ, VASP relaxed 18 defect structures with PBEsol, and then, with r²SCAN, the best at each charge that the defect held. A relaxation stops, often at its first step in the second functional, once it is predicted to gain under 4 meV more in the first or 8 meV in the second, and that gain is counted. One that runs out of steps may have up to 50 meV left. The size correction (after Kumagai and Oba) uses a static permittivity of 13.4 to 15.2 by axis. Of three sites it is on the one that is lowest at a charge of 0, by 0.10 and 0.24 eV in PBEsol. Its other charges were started only there, and on another site its levels may differ. Of the 16 sites that P has, only three were calculated.", "An electron that might trap itself beside it wasn't sought. Only the nearest neighbours are listed, so longer bonds may be left out."], "caution": "Some of these results are doubtful; see the notes after them.", "structure": {"cell": {"a": 10.183, "b": 28.373, "c": 10.474}, "sites": [["La", "4a", 0, 0.0413, 0], ["La", "4a", 0, 0.234, 0.4611], ["La", "4a", 0, 0.31, 0.9804], ["La", "4a", 0, 0.4187, 0.575], ["Si", "8b", 0.1608, 0.0807, 0.3981], ["Si", "8b", 0.1707, 0.4336, 0.2164], ["Si", "8b", 0.1712, 0.1785, 0.1899], ["Si", "8b", 0.1772, 0.1649, 0.8569], ["P", "4a", 0, 0.0429, 0.2981], ["P", "4a", 0, 0.0774, 0.7182], ["P", "4a", 0, 0.1554, 0.7239], ["P", "4a", 0, 0.2267, 0.1732], ["P", "4a", 0, 0.3173, 0.6979], ["P", "4a", 0, 0.3455, 0.3666], ["P", "4a", 0, 0.4257, 0.9362], ["P", "4a", 0, 0.4683, 0.113], ["P", "8b", 0.1537, 0.0478, 0.5964], ["P", "8b", 0.1553, 0.3547, 0.223], ["P", "8b", 0.1604, 0.458, 0.8238], ["P", "8b", 0.1653, 0.2669, 0.6898], ["P", "8b", 0.1995, 0.4707, 0.4014], ["P", "8b", 0.2035, 0.156, 0.3953], ["P", "8b", 0.2053, 0.1233, 0.0386], ["P", "8b", 0.2063, 0.2415, 0.8851]], "relaxed_in": "r²SCAN", "starting_structure": "a calculated one from the Materials Project"}, "values": {"host_band_gap_eV": 1.46, "stable_charges": null, "transition_levels": [{"charges": "0/-2", "above_valence_band_eV": null, "below_conduction_band_eV": null}]}, "ground_state": {"method": "r²SCAN", "program": "our DFT code", "energy_above_hull_meV_per_atom": 0, "magnetic_order": "none"}, "notes_on_the_results": {"notes": ["VASP then ran HSE06 on two of the defect's structures and on the perfect cell, with the atoms held. Those are the states that were stable in r²SCAN or might become so, and the hybrid hasn't tested any other charge. The valence-band top is the perfect cell's highest level, moved by r²SCAN's step from its k-point to the true top, and the gap of 1.5 eV is HSE06's by our DFT code.", "The study in r²SCAN has these doubts. At a charge of −2, but for the move of the conduction-band bottom to HSE06's, electrons are bound hardly more deeply than in the perfect crystal, if at all, and may lie on the host. So that charge isn't counted. Whether a charge more negative than 0 is stable isn't known, since that turns on an energy that this method can't give. The hybrid ran only on its structures, so a level beside a charge of −2 isn't settled here either.", "As the Fermi level rises through the gap, the defect's charge seems to go from 0 to −2. (0/−2) isn't settled: at a charge of −1, no state was found that holds its hole, but with a calculated band mass of 2.1 free-electron masses that would be bound too tightly for a hydrogen-like model. Whatever that state's energy, the charges 0 and −2 cross 1.42 eV above the valence-band top and 0.03 eV below the conduction-band bottom. The charge of 0 may not be stable at all, since the state at a charge of −1 may lie lower. No positive state was found to be stable in the gap.", "Counting from the valence-band top, the study from r²SCAN's energies, in the same gap, has (0/−2) unsettled at 1.36 eV. Not all of that study's levels are settled.", "At a charge of 0, it has 2 Si at 2.36 Å, where P had 2 Si at 2.26 Å. At a charge of −2, it has 2 Si at 2.35 Å, where P had 2 Si at 2.26 Å.", "Much of the conduction-band bottom lies on La, whose 4f levels r²SCAN misplaces, so the defect's levels are less sure than usual.", "The remaining notes are on the crystal's structure and ground state.", "At its size, the gap in r²SCAN is typically 20 to 40% too narrow, by our tests, and can be under half the real one."]}, "run_times": {"this_property": ["Our DFT code, r²SCAN single point (72 atoms, 15 k-points): 26 s on 16 vCPUs (AMD EPYC).", "Our DFT code, HSE06 single point with band energies (72 atoms, 6 k-points, bands at 3 k-points): 45 min on 32 vCPUs (AMD EPYC).", "Our DFT code, r²SCAN single point with band energies (72 atoms, 15 k-points, bands at 4 k-points): 34 s on 16 vCPUs (AMD EPYC).", "Our DFT code, r²SCAN DFPT Γ-point phonons, permittivity and Born charges with their ground state (72 atoms, 3×3×3 k-mesh, further k-points of its own for the field's response): 34 min on 16 vCPUs (AMD EPYC).", "pydefect, finite-size charge corrections, 15 runs: 2 to 3 s each on 4 vCPUs, summing to 40 s.", "Its runs, timed or not, include those on the perfect crystal, and the semilocal search for the defect's structures."]}}